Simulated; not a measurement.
{"material": "amorphous SiO₂/largely crystalline HfO₂ with an oxide layer of 75% Nb and 25% Ga", "family": "dipole layers between amorphous silica and largely crystalline hafnia", "design": {"dopant": "Ga", "codopant": "Nb", "share": 75}, "added_cations_1e14_per_cm2": {"Ga": 1.81, "Nb": 5.44}, "method": "Learned potentials made this structure. NEP89 quenched the two films, and PET-MAD relaxed them, and then, with every mass set to 25 u, melted the middle of the stack at 5000 K, held it at 3200 K for 4.5 ps, cooled it to 1400 K in 9 ps and then to 100 K, and relaxed it. r²SCAN at 500 eV (PAW, Γ point, dipole correction) then relaxed it for up to 12 steps, towards 0.12 eV/Å. Atoms tagged 0 stayed where the potentials put them, and those tagged 2 moved as one body. The undoped stacks' and crystalline oxides' values were calculated beforehand in the DFT code, with the same PAW files. A threshold shift is the vacuum step of a blank, which is the same stack with a layer of HfO₂, less this stack's.", "check_against_measurements": "This method missed its check: for six elements, differences between mean shifts were 0.32 V off, where 0.25 was allowed and predicting no change gives 0.44. That supports a large change's direction, and not its size. The other quantities are unchecked. No measured shift was compared for Ga. No measured shift was compared for Nb.", "limits": "There is no silicon channel, gate metal or fixed charge, and the layer was put at the interface by hand. The potentials have no explicit long-range electrostatics. PET-MAD's energies favour large dipoles more than r²SCAN's do, so it probably exaggerates differences between layers. The slab's free faces can set its gap. The melt's height is fixed by an assumed volume for each oxide, which the added thickness mostly repeats.", "note": "This is one small glass. Its step scatters from glass to glass by 0.6 to 1.2 V, depending on the layer, so only the mean of many is a prediction. A state's shares are as the DFT code divides it among the atoms, and another division would give other shares.", "zero_of_the_shifts": "The blank only adds HfO₂ to HfO₂, which should shift nothing, yet its vacuum step lies 0.26 ± 0.05 V from that of the stack with no layer, for an unknown cause. So the zero of these shifts is unsure by about that much, and those from the blank were mostly more negative than the measured ones. This layer's mean shift is negative from the blank and positive from the stack with no layer, so the calculation doesn't show which way it moves a threshold.", "threshold_shift_of_all_cells_V": {"mean": -0.053, "standard_error": 0.064, "cells": 125, "mean_from_the_stack_with_no_layer": 0.201}, "r2SCAN": {"vacuum_step_hafnia_less_silica_eV": -0.467, "slab_gap_eV": 2.862, "highest_filled_state_shares": {"O": 0.95, "Si": 0.0, "Hf": 0.04, "Nb": 0.0, "Ga": 0.0}, "lowest_empty_state_shares": {"O": 0.32, "Si": 0.02, "Hf": 0.01, "Nb": 0.65, "Ga": 0.0}, "threshold_shift_V": -1.155, "largest_force_left_eV_per_angstrom": 0.111, "dopants": {"Ga": {"effective_coordination_number": 3.92, "oxygen_bond_angstrom": 1.864, "share_of_its_oxygens_on_Si": 0.29, "share_of_its_oxygens_on_Hf": 0.43}, "Nb": {"effective_coordination_number": 4.53, "oxygen_bond_angstrom": 1.912, "share_of_its_oxygens_on_Si": 0.32, "share_of_its_oxygens_on_Hf": 0.48}}, "Si_O_Si_bridges": 43, "oxygens_on_one_Si": 10, "O_O_bonds": 0}, "structure_from_the_learned_potentials": {"cell_angstrom": [10.5, 10.5, 29.0], "elements": "O Si O Si O O O Si Si Si Si O O O O O O O Si O O O O O O O O Si Si O O O Si Si Si Si O O O O O Si O Si Si O O Si O O O Si Si Si O O Si O O O O O O O O O O Si Si O O Si O O O O Hf O Hf O Hf O O O O O O O Hf O O O O Hf O Hf Hf Hf Hf Hf O O O O O O O O Hf Hf O O O O O O O O Hf Hf O O Hf O Hf O O Hf O Hf O Hf O O Hf O Hf O Hf Hf O Hf O O O O O Nb O O Nb O O O O O O Ga Nb O O Ga O Nb O O O O Nb Nb", "tags": "11100011011101111000110011011101001011001111000111100000000100000100000112211211111112122112122122112222121111211122211212222222211211212212112211111111111111111111111111", "positions_angstrom": [[8.292, 4.335, 11.41], [3.929, 0.574, 13.466], [6.48, 2.014, 10.059], [8.991, 2.382, 6.126], [5.299, 9.043, 7.025], [9.316, 6.219, 5.04], [9.028, 8.335, 14.343], [8.977, 0.692, 11.275], [4.609, 7.704, 7.608], [1.919, 3.413, 10.811], [6.276, 1.272, 11.539], [1.794, 10.146, 9.798], [9.418, 9.768, 7.388], [9.191, 1.89, 12.35], [6.911, 5.57, 9.32], [5.656, 5.934, 11.44], [4.284, 5.113, 9.395], [3.86, 3.095, 7.913], [1.38, 1.75, 6.485], [6.755, 5.609, 5.032], [2.61, 1.972, 10.447], [4.93, 7.546, 9.22], [10.026, 8.776, 5.039], [5.055, 3.831, 5.774], [5.396, 4.648, 13.683], [8.888, 1.127, 9.69], [8.08, 2.36, 7.48], [5.474, 6.103, 9.82], [9.811, 4.812, 11.031], [10.291, 5.987, 12.053], [10.437, 7.407, 7.238], [6.674, 2.398, 12.681], [5.292, 5.45, 5.706], [2.692, 6.386, 6.057], [2.602, 0.88, 9.198], [8.342, 5.941, 8.666], [10.172, 5.614, 15.013], [9.603, 5.424, 9.538], [0.071, 2.704, 6.398], [8.96, 0.892, 5.422], [1.909, 4.239, 9.425], [2.378, 8.277, 12.953], [0.339, 3.559, 11.172], [0.757, 9.296, 10.641], [9.948, 10.167, 5.889], [8.339, 5.241, 7.225], [8.464, 3.611, 5.207], [7.54, 1.509, 8.825], [10.213, 10.183, 11.514], [1.599, 8.268, 11.532], [7.462, 0.13, 11.598], [4.161, 2.634, 6.391], [5.199, 0.071, 7.54], [8.218, 5.172, 5.606], [0.951, 0.298, 5.887], [2.693, 2.35, 5.72], [10.4, 7.28, 5.607], [2.547, 5.174, 7.15], [3.906, 0.121, 8.518], [10.338, 8.467, 9.632], [8.208, 7.57, 8.507], [5.4, 6.366, 7.073], [3.919, 6.022, 5.023], [6.625, 0.3, 8.248], [1.715, 1.569, 8.048], [4.878, 0.662, 12.076], [4.995, 1.237, 6.414], [9.597, 8.398, 8.237], [3.162, 4.442, 8.478], [3.12, 7.67, 6.951], [1.366, 6.71, 5.205], [8.111, 2.291, 13.495], [0.448, 4.397, 18.41], [1.72, 9.724, 23.973], [1.721, 6.226, 23.977], [8.118, 3.833, 14.065], [4.113, 4.561, 19.845], [1.718, 2.724, 23.973], [6.53, 9.697, 18.61], [7.996, 8.172, 18.125], [3.847, 0.953, 19.834], [2.713, 2.852, 19.569], [2.361, 0.74, 18.354], [5.231, 6.248, 20.364], [10.445, 2.698, 20.328], [4.125, 4.476, 21.964], [5.484, 7.957, 18.434], [9.375, 4.482, 21.962], [2.871, 7.975, 23.549], [5.264, 9.739, 20.289], [0.034, 9.807, 20.246], [9.378, 7.974, 21.964], [10.353, 1.295, 18.167], [2.867, 0.974, 23.546], [6.646, 0.977, 22.16], [1.467, 6.241, 18.749], [0.285, 9.724, 22.444], [5.536, 6.226, 22.448], [4.034, 7.909, 19.873], [9.146, 7.931, 19.85], [9.372, 0.981, 21.961], [1.4, 4.476, 22.159], [9.411, 9.728, 23.912], [9.409, 2.728, 23.913], [0.127, 7.861, 18.404], [9.413, 6.226, 23.919], [8.025, 6.257, 19.902], [0.045, 6.18, 20.306], [1.413, 9.54, 18.788], [9.232, 4.485, 19.784], [6.65, 4.477, 22.158], [8.352, 4.796, 17.942], [7.927, 2.802, 19.718], [5.244, 0.862, 18.338], [4.121, 0.976, 21.963], [6.972, 6.226, 23.976], [4.162, 9.727, 23.921], [3.447, 7.034, 12.984], [6.34, 2.602, 18.261], [8.117, 0.976, 23.545], [5.543, 5.931, 16.464], [4.162, 6.223, 23.917], [8.121, 7.975, 23.548], [1.405, 7.975, 22.157], [2.868, 4.474, 23.547], [6.969, 2.728, 23.974], [6.652, 7.974, 22.159], [5.532, 2.727, 22.447], [6.971, 9.724, 23.974], [9.109, 1.093, 19.863], [5.147, 2.655, 20.257], [5.533, 9.725, 22.448], [5.751, 4.507, 18.613], [7.82, 0.874, 18.093], [0.282, 2.726, 22.444], [3.054, 4.924, 14.993], [8.119, 4.476, 23.547], [1.396, 0.975, 22.157], [8.689, 4.518, 16.01], [0.284, 6.227, 22.448], [3.06, 5.047, 18.016], [6.739, 6.291, 18.002], [4.127, 7.981, 21.966], [4.159, 2.725, 23.916], [1.206, 7.791, 13.984], [2.157, 2.561, 16.577], [2.624, 7.954, 18.314], [6.988, 5.031, 12.596], [4.778, 3.017, 16.643], [4.576, 0.412, 14.959], [10.042, 6.887, 13.744], [2.775, 4.201, 11.959], [8.305, 1.2, 14.663], [2.734, 6.203, 20.243], [7.993, 9.762, 20.052], [3.159, 1.996, 13.749], [7.997, 6.569, 16.206], [4.19, 4.78, 16.572], [1.366, 2.626, 18.195], [2.774, 9.632, 20.227], [9.53, 9.997, 16.447], [3.716, 1.956, 15.584], [7.501, 2.81, 16.57], [8.296, 8.546, 16.149], [7.914, 6.368, 13.234], [9.976, 2.911, 16.176], [6.782, 9.46, 16.315], [3.01, 9.728, 13.18], [3.664, 5.176, 13.322], [8.924, 1.385, 16.486]]}, "structure_after_r2SCAN": {"cell_angstrom": [10.5, 10.5, 29.0], "elements": "O Si O Si O O O Si Si Si Si O O O O O O O Si O O O O O O O O Si Si O O O Si Si Si Si O O O O O Si O Si Si O O Si O O O Si Si Si O O Si O O O O O O O O O O Si Si O O Si O O O O Hf O Hf O Hf O O O O O O O Hf O O O O Hf O Hf Hf Hf Hf Hf O O O O O O O O Hf Hf O O O O O O O O Hf Hf O O Hf O Hf O O Hf O Hf O Hf O O Hf O Hf O Hf Hf O Hf O O O O O Nb O O Nb O O O O O O Ga Nb O O Ga O Nb O O O O Nb Nb", "tags": "11100011011101111000110011011101001011001111000111100000000100000100000112211211111112122112122122112222121111211122211212222222211211212212112211111111111111111111111111", "positions_angstrom": [[8.292, 4.339, 11.402], [3.829, 0.625, 13.377], [6.451, 2.044, 10.016], [8.991, 2.382, 6.126], [5.299, 9.043, 7.025], [9.316, 6.219, 5.04], [8.988, 8.309, 14.362], [8.937, 0.716, 11.268], [4.609, 7.704, 7.608], [1.926, 3.422, 10.801], [6.222, 1.305, 11.493], [1.79, 10.153, 9.823], [9.418, 9.768, 7.388], [9.149, 1.914, 12.339], [6.908, 5.587, 9.332], [5.597, 5.93, 11.441], [4.289, 5.121, 9.368], [3.86, 3.095, 7.913], [1.38, 1.75, 6.485], [6.755, 5.609, 5.032], [2.617, 1.982, 10.432], [4.924, 7.555, 9.219], [10.026, 8.776, 5.039], [5.055, 3.831, 5.774], [5.395, 4.68, 13.697], [8.867, 1.15, 9.683], [8.08, 2.36, 7.48], [5.464, 6.112, 9.822], [9.815, 4.829, 11.056], [10.294, 5.967, 12.113], [10.437, 7.407, 7.238], [6.623, 2.444, 12.617], [5.292, 5.45, 5.706], [2.692, 6.386, 6.057], [2.599, 0.878, 9.202], [8.342, 5.941, 8.666], [10.05, 5.664, 15.138], [9.601, 5.444, 9.555], [0.071, 2.704, 6.398], [8.96, 0.892, 5.422], [1.898, 4.234, 9.405], [2.338, 8.29, 12.956], [0.349, 3.573, 11.173], [0.726, 9.317, 10.651], [9.948, 10.167, 5.889], [8.339, 5.241, 7.225], [8.464, 3.611, 5.207], [7.526, 1.522, 8.815], [10.165, 10.203, 11.5], [1.512, 8.271, 11.562], [7.412, 0.167, 11.571], [4.161, 2.634, 6.391], [5.199, 0.071, 7.54], [8.218, 5.172, 5.606], [0.951, 0.298, 5.887], [2.693, 2.35, 5.72], [10.4, 7.28, 5.607], [2.547, 5.174, 7.15], [3.906, 0.121, 8.518], [10.335, 8.483, 9.624], [8.208, 7.57, 8.507], [5.4, 6.366, 7.073], [3.919, 6.022, 5.023], [6.625, 0.3, 8.248], [1.715, 1.569, 8.048], [4.814, 0.715, 12.011], [4.995, 1.237, 6.414], [9.597, 8.398, 8.237], [3.162, 4.442, 8.478], [3.12, 7.67, 6.951], [1.366, 6.71, 5.205], [8.041, 2.31, 13.457], [0.054, 4.413, 18.313], [1.226, 9.753, 23.876], [1.227, 6.255, 23.881], [8.077, 3.843, 14.032], [3.677, 4.591, 19.735], [1.224, 2.753, 23.877], [6.088, 9.722, 18.521], [7.556, 8.189, 18.035], [3.406, 0.994, 19.712], [2.267, 2.895, 19.38], [1.941, 0.764, 18.216], [4.765, 6.282, 20.257], [9.966, 2.727, 20.252], [3.631, 4.506, 21.867], [5.051, 7.994, 18.351], [8.88, 4.511, 21.866], [2.376, 8.004, 23.452], [4.792, 9.785, 20.174], [-0.436, 9.822, 20.146], [8.884, 8.003, 21.868], [9.971, 1.263, 18.118], [2.373, 1.004, 23.45], [6.152, 1.006, 22.064], [1.026, 6.27, 18.639], [-0.21, 9.753, 22.347], [5.041, 6.255, 22.352], [3.567, 7.948, 19.769], [8.698, 7.945, 19.764], [8.877, 1.01, 21.864], [0.906, 4.506, 22.062], [8.917, 9.757, 23.815], [8.915, 2.758, 23.817], [-0.331, 7.877, 18.294], [8.919, 6.255, 23.823], [7.571, 6.289, 19.825], [-0.408, 6.207, 20.201], [0.945, 9.584, 18.678], [8.817, 4.495, 19.714], [6.156, 4.506, 22.061], [7.948, 4.827, 17.888], [7.49, 2.817, 19.597], [4.835, 0.908, 18.224], [3.627, 1.005, 21.867], [6.478, 6.255, 23.88], [3.668, 9.756, 23.825], [3.46, 7.111, 12.917], [5.944, 2.645, 18.12], [7.622, 1.006, 23.449], [5.159, 6.039, 16.377], [3.668, 6.253, 23.82], [7.627, 8.004, 23.451], [0.911, 8.004, 22.061], [2.373, 4.503, 23.451], [6.474, 2.757, 23.878], [6.158, 8.004, 22.063], [5.037, 2.756, 22.351], [6.477, 9.754, 23.878], [8.665, 1.109, 19.789], [4.679, 2.69, 20.148], [5.039, 9.754, 22.352], [5.339, 4.54, 18.514], [7.409, 0.876, 17.985], [-0.212, 2.756, 22.348], [2.893, 4.952, 14.795], [7.625, 4.506, 23.45], [0.902, 1.004, 22.06], [8.479, 4.547, 16.014], [-0.21, 6.256, 22.351], [2.663, 5.102, 17.884], [6.337, 6.327, 17.92], [3.633, 8.011, 21.87], [3.664, 2.755, 23.819], [1.214, 7.783, 14.03], [1.868, 2.565, 16.403], [2.169, 7.994, 18.217], [6.976, 5.038, 12.578], [4.47, 3.104, 16.518], [4.483, 0.566, 14.867], [10.033, 6.888, 13.811], [2.835, 4.238, 11.879], [8.158, 1.2, 14.605], [2.275, 6.22, 20.13], [7.518, 9.782, 19.968], [2.94, 1.982, 13.598], [7.69, 6.549, 16.114], [3.838, 4.857, 16.488], [0.97, 2.642, 17.972], [2.301, 9.678, 20.112], [9.189, 9.99, 16.47], [3.448, 2.027, 15.437], [7.218, 2.843, 16.472], [8.0, 8.514, 16.084], [7.914, 6.369, 13.2], [9.729, 2.907, 16.269], [6.482, 9.408, 16.106], [2.956, 9.751, 13.136], [3.695, 5.254, 13.221], [8.603, 1.376, 16.478]]}, "run_times": ["melt and quench of 2 cells with the learned potential PET-MAD, 64 runs (170 atoms): 2,083 to 6,668 s each on 4 vCPUs (AMD EPYC, Intel Xeon).", "r²SCAN relaxation, 128 runs (170 atoms): 102 to 1,479 s each on 16 vCPUs (AMD EPYC, Intel Xeon).", "HSE06 single point, 4 runs (170 atoms): 487 to 857 s each on 16 vCPUs (AMD EPYC, Intel Xeon)."]}